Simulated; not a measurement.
{"formula": "Ca2Mg3Ag4", "space_group": "Cmce", "property": "relaxed structure and formation energy", "method": {"name": "r²SCAN", "program": "dft", "known_error": "On alloys and other crystals with few anions or none in our tests, it missed measured formation enthalpies by 0.05 eV per atom and volumes by 1.5% on average. Its competing phases and elements may have used any of our builds. Put on one zero, their energies agreed within 0.13 meV per atom in nine of ten, but about one magnetic run in fifty ended in another state."}, "notes": ["A learned potential took the relaxation's first steps, and DFT finished it. No distortion of lower symmetry was looked for, except any that an order of spins or orbitals brings, so the crystal may be unstable against one.", "The hull is built from a list of measured and predicted phases of these elements, in the same method. Most of those were relaxed by a learned potential and then loosely by DFT, which in a few left the potential's cell as it was.", "In our tests the cohesive energies of 22 transition metals missed by 0.4 eV per atom on average, and a compound carries its elements' errors in proportion.", "The states at the Fermi level are averaged over about 0.1 eV.", "A label such as Mg1 counts that element's sites, in the structure's order.", "The formation energy is relative to fcc Ca, hcp Mg and fcc Ag.", "Our list of phases has no other structure of this formula, so none was compared."], "structure": {"cell": {"a": 6.131, "b": 16.994, "c": 7.753}, "sites": [["Ca", "8f", 0, 0.1008, 0.4041], ["Mg", "4a", 0, 0, 0], ["Mg", "8e", 0.25, 0.2642, 0.25], ["Ag", "8e", 0.25, 0.4303, 0.25], ["Ag", "8f", 0, 0.1674, 0.0163]], "relaxed_in": "r²SCAN", "before_relaxation": {"source": "a calculated one from the Alexandria database", "space_group": "Cmce", "cell": {"a": 6.147, "b": 17.083, "c": 7.854}, "sites": [["Ca", "8f", 0, 0.1008, 0.4029], ["Mg", "4a", 0, 0, 0], ["Mg", "8e", 0.25, 0.2653, 0.25], ["Ag", "8e", 0.25, 0.432, 0.25], ["Ag", "8f", 0, 0.1684, 0.0194]]}}, "values": {"formation_energy_eV_per_atom": -0.213, "energy_above_hull_meV_per_atom": 38, "cohesive_energy_eV_per_atom": 2.52, "band_gap_eV": 0.0, "states_at_fermi_level_per_eV_per_atom": 0.47, "unenhanced_sommerfeld_coefficient_mJ_per_K2_per_mol_of_atoms": 1.11, "density_g_per_cm3": 4.81, "volume_Å3_per_atom": 22.44, "magnetic_order": "none", "dimensions_of_bonding": 3, "is_polar": false, "nearest_neighbours_Å": {"Mg–Ag": 2.74, "Ca–Ag": 3.13}, "neighbours": {"Ca": "7 Ag at 3.13 to 3.49 Å, 7 Mg at 3.39 to 3.85 Å and 3 Ca (1 at 3.74 and 2 at 3.89 Å)", "Mg1": "6 Ag (4 at 2.74 and 2 at 2.85 Å) and 6 Ca (2 at 3.57 and 4 at 3.59 Å) [icosahedron]", "Mg2": "5 Ag (3 at 2.82 and 2 at 2.89 Å), 2 Mg at 3.07 Å and 4 Ca (2 at 3.39 and 2 at 3.85 Å)", "Ag1": "3 Mg (2 at 2.74 and 1 at 2.82 Å), 4 Ag (2 at 3.06 and 2 at 3.07 Å) and 4 Ca (2 at 3.13 and 2 at 3.49 Å)", "Ag2": "5 Mg (2 at 2.82, 1 at 2.85 and 2 at 2.89 Å), 2 Ag at 3.06 Å and 3 Ca (1 at 3.21 and 2 at 3.33 Å)"}, "lowest_mixture_of_other_formulas": [{"formula": "MgAg", "space_group": "Pm-3m", "share_of_atoms": 0.444, "formation_energy_eV_per_atom": -0.211, "structure_is_from": "the Materials Project"}, {"formula": "CaMgAg", "space_group": "Pnma", "share_of_atoms": 0.333, "formation_energy_eV_per_atom": -0.267, "structure_is_from": "OQMD"}, {"formula": "CaAg", "space_group": "Cmcm", "share_of_atoms": 0.222, "formation_energy_eV_per_atom": -0.306, "structure_is_from": "the Materials Project"}], "energy_above_that_mixture_meV_per_atom": 38}, "notes_on_the_results": {"notes": ["No lower state came from starting with parallel spins."]}, "run_times": {"relaxation_and_ground_state": ["The learned potential PET-MAD, first guess at the structure, which DFT may not use (18 atoms): 18 s on 4 vCPUs (AMD EPYC).", "r²SCAN single point, 2 runs (18 atoms): 42 s (24 k-points, spin-polarised) and 44 s (96 k-points, light settings) on 4 vCPUs (Intel Xeon).", "r²SCAN single point, 3 runs (18 atoms): from 8 s to 16 s (both of those: 96 k-points, spin-polarised, light settings) on 16 vCPUs, summing to 33 s.", "r²SCAN relaxation (18 atoms, 120 k-points, 5 steps): 14 s on 16 vCPUs (AMD EPYC).", "r²SCAN single point with band energies (18 atoms, 120 k-points, bands at 118 k-points): 24 s on 16 vCPUs (Intel Xeon).", "Together these used 26 vCPU-minutes."]}}